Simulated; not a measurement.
{"formula": "CaCd4", "space_group": "Immm", "property": "relaxed structure and formation energy", "method": {"name": "r²SCAN", "program": "dft", "known_error": "On alloys and other crystals with few anions or none in our tests, it missed measured formation enthalpies by 0.05 eV per atom and volumes by 1.5% on average. Its competing phases and elements may have used any of our builds. Put on one zero, their energies agreed within 0.13 meV per atom in nine of ten, but about one magnetic run in fifty ended in another state."}, "notes": ["A learned potential took the relaxation's first steps, and DFT finished it. No distortion of lower symmetry was looked for, except any that an order of spins or orbitals brings, so the crystal may be unstable against one.", "The hull is built from a list of measured and predicted phases of these elements, in the same method. Most of those were relaxed by a learned potential and then loosely by DFT, which in a few left the potential's cell as it was.", "The states at the Fermi level are averaged over about 0.1 eV.", "A label such as Cd1 counts that element's sites, in the structure's order.", "The formation energy is relative to fcc Ca and hcp Cd."], "structure": {"cell": {"a": 3.687, "b": 4.811, "c": 13.595}, "sites": [["Ca", "2a", 0, 0, 0], ["Cd", "4i", 0, 0, 0.3961], ["Cd", "4j", 0.5, 0, 0.2208]], "relaxed_in": "r²SCAN", "before_relaxation": {"source": "a calculated one from the Alexandria database", "space_group": "Immm", "cell": {"a": 3.656, "b": 4.904, "c": 13.815}, "sites": [["Ca", "2a", 0, 0, 0], ["Cd", "4i", 0, 0, 0.397], ["Cd", "4j", 0.5, 0, 0.2168]]}}, "values": {"formation_energy_eV_per_atom": -0.246, "energy_above_hull_meV_per_atom": 20, "cohesive_energy_eV_per_atom": 1.52, "band_gap_eV": 0.0, "states_at_fermi_level_per_eV_per_atom": 0.36, "unenhanced_sommerfeld_coefficient_mJ_per_K2_per_mol_of_atoms": 0.85, "density_g_per_cm3": 6.74, "volume_Å3_per_atom": 24.11, "magnetic_order": "none", "dimensions_of_bonding": 3, "is_polar": false, "nearest_neighbours_Å": {"Cd–Cd": 2.82, "Ca–Cd": 3.34}, "neighbours": {"Ca": "12 Cd (8 at 3.34 and 4 at 3.52 Å) and 2 Ca at 3.69 Å", "Cd1": "5 Cd (1 at 2.82, 2 at 2.88 and 2 at 3.01 Å) and 4 Ca at 3.34 Å", "Cd2": "10 Cd (8 at 2.88 to 3.13 and 2 at 3.69 Å) and 2 Ca at 3.52 Å [distorted anticuboctahedron]"}, "lowest_mixture_of_other_formulas": [{"formula": "Ca2Cd11", "space_group": "Pm-3", "share_of_atoms": 0.52, "formation_energy_eV_per_atom": -0.228, "structure_is_by_analogy": true}, {"formula": "CaCd3", "space_group": "Pnma", "share_of_atoms": 0.48, "formation_energy_eV_per_atom": -0.308, "structure_is_by_analogy": true}], "energy_above_that_mixture_meV_per_atom": 20}, "notes_on_the_results": {"notes": ["Another structure of this formula, one built by analogy with a form of EuIn₄, in space group C2/m, lies 18 meV per atom below the crystal. That structure has a formation energy of −0.264 eV per atom and 23.9 Å³ per atom, and is listed with 10 atoms in its primitive cell. On its own mesh of k-points, that structure's gap is zero in r²SCAN.", "The relaxed crystal is itself among the listed phases, one from Alexandria.", "No lower state came from starting with parallel spins."]}, "run_times": {"relaxation_and_ground_state": ["The learned potential PET-MAD, first guess at the structure, which DFT may not use (5 atoms): 15 s on 4 vCPUs (AMD EPYC).", "r²SCAN single point, 5 runs (5 atoms): from 9 s (72 k-points, spin-polarised) to 27 s (800 k-points) on 4 vCPUs (Intel Xeon), summing to 77 s.", "r²SCAN relaxation (5 atoms, 320 k-points, 5 steps): 20 s on 4 vCPUs (Intel Xeon).", "r²SCAN single point with band energies (5 atoms, 384 k-points, bands at 340 k-points): 11 s on 16 vCPUs (Intel Xeon).", "Together these used 10 vCPU-minutes."]}}